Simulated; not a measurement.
{"formula": "Bi2ZnO4", "space_group": "C2/m", "property": "band gap", "method": {"name": "HSE06, without phonons or spin–orbit coupling, but for the values that name the coupling", "program": "dft", "known_error": "In our tests on 150 semiconductors to which it gave 1 to 4 eV, HSE06 missed the measured gap by 0.3 eV on average, and was up to about 1 eV too narrow in ionic ones."}, "notes": ["The change that spin–orbit coupling makes to the gap is from HSE06 made self-consistent with it.", "In our tests on 16 gaps under 4 eV, HSE06 with the coupling was 0.2 eV narrower than measured on average, and it can be 1 eV narrower in an ionic crystal.", "Coordinates of k are in the reciprocal axes of the conventional cell."], "caution": "The crystal's structure or ground state is in some doubt; see the notes after the results.", "structure": {"cell": {"a": 10.321, "b": 3.416, "c": 6.657, "beta": 116.09}, "sites": [["Bi", "4i", 0.2024, 0, 0.7278], ["Zn", "2a", 0, 0, 0], ["O", "4i", 0.1691, 0, 0.2997], ["O", "4i", 0.376, 0, 0.0575]], "relaxed_in": "r²SCAN", "starting_structure": "a calculated one from the Alexandria database"}, "values": {"band_gap_eV": 3.0, "gap_type": "indirect", "valence_top_at": "zone-boundary point k = (1, 0, −0.5)", "conduction_bottom_at": "zone-boundary point k = (1, 0, 0)", "least_direct_gap_eV": 3.39, "least_direct_gap_at": "zone-boundary point k = (1, 0, 0)", "band_gap_with_spin_orbit_eV": 2.91, "least_direct_gap_with_spin_orbit_eV": 3.31}, "ground_state": {"method": "r²SCAN", "program": "dft", "energy_above_hull_meV_per_atom": 61, "band_gap_eV": 2.23, "band_gap_with_spin_orbit_eV": 2.14, "magnetic_order": "none"}, "notes_on_the_results": {"notes": ["The remaining notes are on the crystal's structure and ground state.", "The crystal's relaxation moved far from the starting structure.", "The crystal's relaxation began in space group C2/c with 14 atoms in the primitive cell, and ended within 0.03 Å of the higher symmetry of space group C2/m.", "Another structure of this formula, one built by analogy with a form of ZnSb₂O₄, in space group P4_2/mbc, lies 12 meV per atom below the crystal."]}, "run_times": {"this_property": ["HSE06 single point with band energies, 2 runs (7 atoms): 8 s (36 k-points, bands at 1 k-point) and 12 s (108 k-points, bands at 6 k-points) on 16 vCPUs (AMD EPYC).", "HSE06+SOC single point with band energies (7 atoms, 36 k-points, bands at 1 k-point): 32 s on 16 vCPUs (AMD EPYC).", "Together these used 14 vCPU-minutes."]}}